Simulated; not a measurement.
{"formula": "Li2PdPtH6", "space_group": "R-3", "property": "electric field gradients and quadrupole couplings", "method": {"name": "r²SCAN", "program": "our DFT code", "known_error": "These runs use's own PAW data, which differ from the ground state's."}, "notes": ["The gradients are for atoms at rest. Vzz is the tensor's principal value of largest size. A coupling is the size of eQVzz/h, for the isotope's tabulated quadrupole moment Q (Stone, IAEA, INDC(NDS)-0833, 2021).", "Spin–orbit coupling is left out, which can move the gradients at and beside Pt. In our tests it moved some heavy elements' by next to nothing, and Bi's in Bi₂Se₃ by over half.", "We haven't compared a gradient at Pt with measurement, so the known error doesn't cover it.", "Our tests had no ²H."], "caution": "Some of these results are doubtful; see the notes after them.", "values": {"sites": {"Li": {"Vzz_1e21_V_per_m2": 0.0}, "Pd": {"Vzz_1e21_V_per_m2": -0.01}, "Pt": {"Vzz_1e21_V_per_m2": 0.1, "asymmetry": 0.0, "Vzz_axis": "along c"}, "H": {"Vzz_1e21_V_per_m2": 1.18, "asymmetry": 0.01, "isotope": "2H", "quadrupole_coupling_size_MHz": 0.082, "highest_NQR_line_MHz": 0.061}}}, "structure": {"cell": {"a": 4.949, "c": 12.13}, "sites": [["Li", "6c", 0, 0, 0.25], ["Pd", "3a", 0, 0, 0], ["Pt", "3b", 0, 0, 0.5], ["H", "18f", 0.0089, 0.4829, 0.2479]], "relaxed_in": "r²SCAN", "starting_structure": "a calculated one from the Open Quantum Materials Database"}, "ground_state": {"method": "r²SCAN", "program": "our DFT code", "energy_above_hull_meV_per_atom": 25, "magnetic_order": "none"}, "notes_on_the_results": {"notes": ["At Pt, a coarser mesh of k-points changes the gradient by 13%.", "By Löwdin's projections in our DFT code, Pt's d orbitals hold 8.94 electrons, and dxy + dx²−y² − (dxz + dyz)/2 − dz² is 0.00, with z along the axis of Vzz. These counts move charge from anions to cations, so they compare only between sites with like neighbours, and to about 0.03 electron. A positive imbalance makes Vzz more positive, but uneven p orbitals, which aren't counted, often outweigh it.", "At Li, Vzz is under 0.005 in size, and is counted as zero.", "The gradient at Pd and Pt is what is left of large parts that cancel. In our repeats of gradients over 0.3 × 10²¹ V/m² that passed our other checks, our DFT code's and VASP's sizes differed by over a quarter at 3 of 36 sites of Pd.", "At Pd and H, a coarser mesh of k-points may change the gradient by up to a quarter, or by 0.04 × 10²¹ V/m² where it is small.", "At Pd the asymmetry comes out as 0.00, and 105Pd's coupling and highest NQR line as 0.118 and 0.035 MHz. Only Vzz is given as a value, and it shows only that the gradient is near zero, since in a metal so small a one may be mostly the k-mesh's noise.", "The remaining notes are on the crystal's structure and ground state.", "The crystal's relaxation began in space group R3 with 10 atoms in the primitive cell, and ended within 0.03 Å of the higher symmetry of space group R-3."]}, "run_times": {"this_property": ["Our DFT code, r²SCAN single point with electric field gradients (10 atoms, 17×17×17 k-mesh): 30 s on 4 vCPUs (AMD EPYC).", "Our DFT code, r²SCAN single point with electric field gradients on a coarser k-mesh as a check (10 atoms, 13×13×13 k-mesh): 42 s on 4 vCPUs (Intel Xeon).", "Our DFT code, r²SCAN single point (10 atoms, 10×10×10 k-mesh): 19 s on 4 vCPUs (Intel Xeon).", "Together these used 6.1 vCPU-minutes."]}}